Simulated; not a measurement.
{"property": "how strain changes a point defect's energies", "host": "C54 TiSi2", "formula": "TiSi2", "defect": "Ta on a site of Ti", "symbol": "Ta_Ti", "method": "Plane-wave PAW DFT, in a supercell of 96 sites with 4×4×4 k-points, Methfessel–Paxton smearing of 0.2 eV and the defect's own symmetry, at 0 K and without vibrations, dispersion or spin–orbit coupling. It started on that site and was rattled and relaxed, and no other site was searched. PBEsol relaxed the atoms to 0.005 eV/Å without strain, and to 0.01 at each strain of the series. r²SCAN and RPBE each moved the atoms again, without strain. Each method has its own lattice and elastic constants, and its cutoff's middle is 390 eV in PBEsol, 450 eV in r²SCAN and 390 eV in RPBE. Each relaxed cell was searched for lower electronic states of that symmetry. A strained one starts from the unstrained structure and magnetic order, so another form may come lower under strain. Dipoles come from the stress less the perfect supercell's, averaged over the defect's own symmetry.", "known_error": "On about 4×4×4 k-points the main method (PBEsol, or RPBE in Fe, Co and Ni) missed 63 measured volumes of solutes and vacancies in elemental metals by just over 25% of their mean size on average, with every clear sign right, which narrowly fails a mark that was set beforehand. It was worst in iron and for both vacancies that were checked, whose contractions came out about twice the measured ones. No compound was checked. The series' departures from straight lines depend on the k-mesh, and are unsure.", "definitions": "Strain and stress are positive in tension. The conventional cell's a lies along x and its b in the plane of x and y, and tensors are listed as xx, yy, zz, yz, xz and xy. The elastic dipole is minus the formation energy's slope in the strain, with the atoms' chemical potentials fixed. The relaxation volume is that energy's slope in the pressure, where 1 Å³ is 6.24 meV/GPa. It's the crystal's change of volume at a fixed number of sites. An atom's listed neighbours are only its nearest, and may leave out bonds that are over about a tenth longer. Under biaxial strain the crystal is a film on the named plane with a free face, and under uniaxial stress a bar along the named direction with free sides, both by linear elasticity.", "notes": ["In this host the slopes under biaxial strain or uniaxial stress may depend on the k-mesh. In three of eight repeats on a finer k-mesh in non-cubic metals, a single defect's slope under biaxial strain or uniaxial stress moved by 12 to 17%, while its volume held."], "host_crystal": {"space_group": "Fddd", "a_b_c_Å": {"PBEsol": [4.761, 8.179, 8.499], "r²SCAN": [4.779, 8.228, 8.52], "RPBE": [4.836, 8.321, 8.611]}, "volume_per_atom_Å3": {"PBEsol": 13.79, "r²SCAN": 13.96, "RPBE": 14.44}, "bulk_modulus_GPa": {"PBEsol": 151, "r²SCAN": 147, "RPBE": 133}, "elastic_constants_in_PBEsol_GPa": {"C11": 336, "C12": 31, "C13": 87, "C22": 338, "C23": 27, "C33": 428, "C44": 76, "C55": 111, "C66": 124}}, "structure_in_PBEsol": {"point_group_within_0.04_Å": "222", "in_words": "One Ta has 4 Si at 2.57 Å and 6 Si at 2.75 to 2.77 Å, and lies on a site of Ti, which in the perfect crystal has 10 neighbours at a mean 2.66 Å.", "nearest_atoms_Å": ["Ta 0.00 0.00 0.00", "Si -1.21 0.73 -2.15", "Si 1.21 0.73 2.15", "Si -1.21 -0.73 2.15", "Si 1.21 -0.73 -2.15", "Si -2.40 -1.35 0.00", "Si -2.40 1.35 0.00", "Si 2.40 -1.35 0.00", "Si 2.40 1.35 0.00", "Si 0.00 -2.77 0.00", "Si 0.00 2.77 0.00"]}, "Bader_charges_and_volumes_in_PBEsol": "Ta +0.69 e and 14.7 Å³; the perfect host's Si -0.54 e and 15.6 Å³; the perfect host's Ti +1.08 e and 10.2 Å³", "elastic_dipole_eV": {"PBEsol": [1.7, 1.0, 1.0, 0.0, 0.0, 0.0], "r²SCAN": [1.5, 0.9, 0.7, 0.0, 0.0, 0.0], "RPBE": [1.3, 0.8, 0.6, 0.0, 0.0, 0.0]}, "relaxation_volume_Å3": {"PBEsol": 1.3, "r²SCAN": 1.1, "RPBE": 1.1}, "slopes_of_the_formation_energy": {"meV_per_%_of_biaxial_strain": {"(0 0 1)": {"PBEsol": -24, "r²SCAN": -22, "RPBE": -19}}, "meV_per_%_of_strain_under_uniaxial_stress": {"[1 0 0]": {"PBEsol": -14, "r²SCAN": -13, "RPBE": -11}}}, "agreement_of_the_methods": "Each of the defect's volumes and slopes has 3 methods. Of the 3 that aren't close to zero, they agree on every sign, and their range is a median 21% of the largest size.", "series_in_PBEsol": {"hydrostatic_pressure": {"volume_change_%": [-1.5, 0.0, 1.5], "pressure_GPa": [2.35, 0.0, -2.19], "defect": {"change_in_formation_energy_meV": [20, 0, -17], "mean_distance_from_Ta_to_its_10_nearest_Si_Å": [2.671, 2.684, 2.696]}}, "biaxial_strain_on_(0 0 1)": {"strain_%": [-2.0, -1.0, 0.0, 1.0, 2.0], "stress_GPa": [-7.89, -3.73, 0.0, 3.33, 6.28], "volume_change_per_unit_strain": 1.73, "defect": {"change_in_formation_energy_meV": [57, 26, 0, -22, -38], "mean_distance_from_Ta_to_its_10_nearest_Si_Å": [2.651, 2.667, 2.684, 2.7, 2.716]}}, "uniaxial_stress_along_[1 0 0]": {"strain_%": [-1.0, 0.0, 1.0], "stress_GPa": [-3.27, 0.0, 3.06], "volume_change_per_unit_strain": 0.73, "defect": {"change_in_formation_energy_meV": [15, 0, -12], "mean_distance_from_Ta_to_its_10_nearest_Si_Å": [2.676, 2.684, 2.692]}}}, "run_times": ["PBEsol relaxation, in the DFT code (96 atoms): 21 s on 32 vCPUs (AMD EPYC).", "PBEsol relaxation and search for lower states of the perfect supercell, in the DFT code (96 atoms): 91 s on 32 vCPUs (AMD EPYC).", "PBEsol relaxation and search for lower states, in the DFT code (96 atoms): 267 s on 32 vCPUs (AMD EPYC).", "PBEsol relaxations and searches for lower states under strain of the perfect supercell, in the DFT code, 3 runs (96 atoms): 197 to 378 s each on 32 vCPUs (AMD EPYC).", "PBEsol relaxations and searches for lower states under strain, in the DFT code, 3 runs (96 atoms): 589 to 986 s each on 32 vCPUs (AMD EPYC).", "r²SCAN relaxation and search for lower states of the perfect supercell, in the DFT code (96 atoms): 160 s on 32 vCPUs (AMD EPYC).", "r²SCAN relaxation and search for lower states, in the DFT code (96 atoms): 526 s on 32 vCPUs (AMD EPYC).", "RPBE relaxation and search for lower states of the perfect supercell, in the DFT code (96 atoms): 89 s on 32 vCPUs (AMD EPYC).", "RPBE relaxation and search for lower states, in the DFT code (96 atoms): 311 s on 32 vCPUs (AMD EPYC)."]}